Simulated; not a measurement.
{"formula": "Tl2PaCl7", "space_group": "C2/c", "property": "Bader charges", "method": {"name": "r²SCAN+rVV10, with Bader's analysis of the density", "program": "our DFT code", "known_error": "In our tests on over 100 crystals, our DFT code's and VASP's mean charges of an element differed by 0.01 e in the median, and by about 0.3 e at most, in perchlorates, where our DFT code's match a calculation with all the electrons."}, "notes": ["Sites are numbered by element in the order of the structure's list, and are given only where an element's atoms differ by 0.05 e or more.", "A Bader charge is not an oxidation state: in a salt it's usually smaller, and in an alloy it also counts how the atoms share the space.", "Our own script averages the atoms' charges, and gives any maximum of the density on a bond between two like atoms of a non-metal or metalloid to those atoms.", "The values leave out spin–orbit coupling.", "The remaining notes are on the crystal's structure and ground state.", "Few compounds of Pa have been made, so a missing competing phase is likelier than usual.", "Where empty 5f levels set the gap, that in r²SCAN+rVV10 can be far narrower than a hybrid functional's, and we haven't tested it against measurement.", "With spin–orbit coupling a gap in r²SCAN+rVV10 is usually too narrow, so it needn't be nearer the real one than the gap without."], "caution": "The crystal's structure or ground state is in some doubt; see the notes after the results.", "values": {"mean_charges_e": {"Tl": 0.8, "Pa": 2.67, "Cl": -0.61}, "charges_of_unlike_sites_e": {"Cl1": -0.65, "Cl2": -0.61, "Cl3": -0.61, "Cl4": -0.59}, "mean_basin_volumes_Å3": {"Tl": 30.2, "Pa": 17.4, "Cl": 27.9}}, "structure": {"cell": {"a": 17.197, "b": 8.345, "c": 10.926, "beta": 135.9}, "sites": [["Tl", "8f", 0.1631, -0.0256, 0.2041], ["Pa", "4e", 0, 0.5718, 0.25], ["Cl", "4e", 0, 0.9014, 0.25], ["Cl", "8f", 0.0884, 0.3368, 0.0589], ["Cl", "8f", 0.1253, 0.3212, 0.4501], ["Cl", "8f", 0.1846, 0.375, 0.8429]], "relaxed_in": "r²SCAN+rVV10", "starting_structure": "a calculated one from the Alexandria database"}, "ground_state": {"method": "r²SCAN+rVV10", "program": "our DFT code", "energy_above_hull_meV_per_atom": 0, "magnetic_order": "none"}, "notes_on_the_results": {"notes": ["The remaining notes are on the crystal's structure and ground state.", "The crystal's relaxation moved far from the starting structure."]}, "run_times": {"this_property": ["Our DFT code, r²SCAN+rVV10 single point with Bader charges (20 atoms, 72 k-points): 12 s on 16 vCPUs (AMD EPYC)."]}}